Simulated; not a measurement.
{"formula": "Ir4Ge5", "space_group": "P-4c2", "property": "electric field gradients and quadrupole couplings", "method": {"name": "r²SCAN", "program": "dft", "known_error": "These runs use's own PAW data, which differ from the ground state's."}, "notes": ["The gradients are for atoms at rest. Vzz is the tensor's principal value of largest size. A coupling is the size of eQVzz/h, for the isotope's tabulated quadrupole moment Q (Stone, IAEA, INDC(NDS)-0833, 2021). A site's number counts its element's sites in the structure's order.", "Spin–orbit coupling is left out, which can move the gradients at and beside Ir. In our tests it moved some heavy elements' by next to nothing, and Bi's in Bi₂Se₃ by over half.", "The remaining notes are on the crystal's structure and ground state.", "The ground state's band edges weren't searched for again with spin–orbit coupling, so its gap with that may be too wide. The ground state's two gaps alone don't show whether spin–orbit coupling has inverted the bands.", "In an intermetallic compound, boride, carbide or silicide of a transition metal, the gap in r²SCAN can be too wide as well as too narrow."], "caution": "Some of these results are doubtful; see the notes after them.", "values": {"sites": {"Ir1": {"Vzz_1e21_V_per_m2": -11.1, "asymmetry": 0.63, "Vzz_axis": "along c", "isotope": "191Ir", "quadrupole_coupling_size_MHz": 220, "highest_NQR_line_MHz": 117}, "Ir2": {"Vzz_1e21_V_per_m2": -0.136, "asymmetry": 0.0, "Vzz_axis": "along c", "isotope": "191Ir", "quadrupole_coupling_size_MHz": 2.67, "highest_NQR_line_MHz": 1.34}, "Ir3": {"Vzz_1e21_V_per_m2": -13.0, "asymmetry": 0.56, "Vzz_axis": "along c", "isotope": "191Ir", "quadrupole_coupling_size_MHz": 256, "highest_NQR_line_MHz": 135}, "Ir4": {"Vzz_1e21_V_per_m2": -15.5, "asymmetry": 0.43, "Vzz_axis": "along c", "isotope": "191Ir", "quadrupole_coupling_size_MHz": 305, "highest_NQR_line_MHz": 157}, "Ir5": {"Vzz_1e21_V_per_m2": 5.46, "asymmetry": 0.92, "Vzz_axis": "at right angles to c", "isotope": "191Ir", "quadrupole_coupling_size_MHz": 108, "highest_NQR_line_MHz": 61.0}, "Ge1": {"Vzz_1e21_V_per_m2": -11.9, "asymmetry": 0.73, "isotope": "73Ge", "quadrupole_coupling_size_MHz": 56.3, "highest_NQR_line_MHz": 8.96}, "Ge2": {"Vzz_1e21_V_per_m2": 20.1, "asymmetry": 0.9, "isotope": "73Ge", "quadrupole_coupling_size_MHz": 95.3, "highest_NQR_line_MHz": 14.8}, "Ge3": {"Vzz_1e21_V_per_m2": -14.8, "asymmetry": 0.54, "isotope": "73Ge", "quadrupole_coupling_size_MHz": 70.3, "highest_NQR_line_MHz": 11.4}}}, "structure": {"cell": {"a": 5.643, "c": 18.365}, "sites": [["Ir", "2a", 0, 0, 0.25], ["Ir", "2c", 0, 0, 0], ["Ir", "4h", 0.5, 0.5, 0.1361], ["Ir", "4i", 0, 0.5, 0.0557], ["Ir", "4i", 0, 0.5, 0.3237], ["Ge", "4e", 0.3222, 0.3222, 0.25], ["Ge", "8j", 0.1465, 0.2252, 0.6448], ["Ge", "8j", 0.1961, 0.341, 0.4445]], "relaxed_in": "r²SCAN", "starting_structure": "a calculated one from the Materials Project"}, "ground_state": {"method": "r²SCAN", "program": "dft", "energy_above_hull_meV_per_atom": 0, "magnetic_order": "none"}, "notes_on_the_results": {"notes": ["By Löwdin's projections in the DFT code, Ir1's d orbitals hold 8.05 electrons, and dxy + dx²−y² − (dxz + dyz)/2 − dz² is +0.06, with z along the axis of Vzz; Ir3's d orbitals hold 8.09 electrons, and dxy + dx²−y² − (dxz + dyz)/2 − dz² is −0.07, with z along the axis of Vzz; Ir4's d orbitals hold 8.06 electrons, and dxy + dx²−y² − (dxz + dyz)/2 − dz² is −0.02, with z along the axis of Vzz. These counts move charge from anions to cations, so they compare only between sites with like neighbours, and to about 0.03 electron. A positive imbalance makes Vzz more positive, but uneven p orbitals, which aren't counted, often outweigh it.", "The gradient at Ir1, Ir2, Ir3, Ir4 and Ir5 is less sure than the known error says.", "Where the asymmetry is near 1, Vzz's sign and axis say little.", "The remaining notes are on the crystal's structure and ground state.", "Learned potentials relaxed some other structures of this formula and put them higher, and DFT didn't calculate them, so one may still be lower."]}, "run_times": {"this_property": ["r²SCAN single point with electric field gradients (36 atoms, 64 k-points): 3.0 min on 4 vCPUs (Intel Xeon).", "r²SCAN single point (36 atoms, 64 k-points): 48 s on 16 vCPUs (AMD EPYC).", "Together these used 25 vCPU-minutes."]}}